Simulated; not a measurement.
{"formula": "SrSbS2I", "space_group": "P2_1/m", "property": "Bader charges", "method": {"name": "r²SCAN+rVV10, with Bader's analysis of the density", "program": "our DFT code", "known_error": "In our tests on over 100 crystals, our DFT code's and VASP's mean charges of an element differed by 0.01 e in the median, and by about 0.3 e at most, in perchlorates, where our DFT code's match a calculation with all the electrons."}, "notes": ["Sites are numbered by element in the order of the structure's list, and are given only where an element's atoms differ by 0.05 e or more.", "A Bader charge is not an oxidation state: in a salt it's usually smaller, and in an alloy it also counts how the atoms share the space.", "Our own script averages the atoms' charges, and gives any maximum of the density on a bond between two like atoms of a non-metal or metalloid to those atoms.", "The values leave out spin–orbit coupling.", "The remaining notes are on the crystal's structure and ground state.", "The gap in r²SCAN+rVV10 is typically 20 to 30% too narrow, by our tests."], "values": {"mean_charges_e": {"Sr": 1.56, "Sb": 1.26, "S": -1.04, "I": -0.75}, "charges_of_unlike_sites_e": {"S1": -0.91, "S2": -1.16}, "mean_basin_volumes_Å3": {"Sr": 20.1, "Sb": 27.5, "S": 30.3, "I": 55.2}}, "structure": {"cell": {"a": 7.368, "b": 5.273, "c": 8.906, "beta": 106.15}, "sites": [["Sr", "2e", 0.2009, 0.25, 0.4341], ["Sb", "2e", 0.1647, 0.25, 0.9224], ["S", "2e", 0.9313, 0.25, 0.0759], ["S", "2e", 0.9644, 0.25, 0.6566], ["I", "2e", 0.5723, 0.25, 0.3051]], "relaxed_in": "r²SCAN+rVV10", "starting_structure": "a calculated one from the Alexandria database"}, "ground_state": {"method": "r²SCAN+rVV10", "program": "our DFT code", "energy_above_hull_meV_per_atom": 31, "magnetic_order": "none"}, "run_times": {"this_property": ["Our DFT code, r²SCAN+rVV10 single point with Bader charges (10 atoms, 120 k-points): 6 s on 16 vCPUs (AMD EPYC)."]}}